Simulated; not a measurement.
{"formula": "MgAuO2", "space_group": "Cmmm", "property": "Seebeck coefficient against doping and temperature", "of": {"carriers": "holes"}, "method": {"name": "Boltzmann equation at a constant relaxation time, on r²SCAN's bands with spin–orbit coupling", "program": "The DFT code and BoltzTraP2 26.3.1", "known_error": "In our tests on six undoped semimetals at 300 K, it had the wrong sign in four, and missed the measured coefficients by 9 to 177 μV/K. In later tests with the DFT code on ScAs and WSi₂, whose bands overlap by over 1 eV, it had the right signs, and missed their small coefficients by up to 7 μV/K. Our only test on a doped crystal whose bands overlap by over 0.1 eV in r²SCAN was Cu₃SbSe₄, which is really a semiconductor, and there it missed measured coefficients by up to 340 μV/K."}, "notes": ["BoltzTraP2 interpolated the bands from 746 k-points that symmetry leaves distinct, and misses further points near the edges by about 1 meV.", "Each mass is that of one parabolic band with as many holes and the same conductivity or Seebeck coefficient. Those are of the holes alone, and count the undoped crystal's own among them.", "The values without an axis are for grains of all orientations side by side.", "While one sign of carrier conducts, the coefficient depends on how the relaxation time changes with energy, and not on its length. The second set of values has scattering in proportion to the density of states, which in doped crystals missed measurements by more, nearly always falling short, and sometimes had the wrong sign. Among undoped semimetals it had the measured sign in CoSi, NbP, NbAs, TaAs and ScAs, but on r²SCAN's bands not in Fe₂VAl.", "Doping only moves the Fermi level in the static crystal's bands, which is crude at 10²¹ per cm³. Phonon drag and polarons are left out, and whether the crystal can be so doped or so heated isn't calculated."], "caution": "Some of these results are doubtful; see the notes after them.", "structure": {"cell": {"a": 5.648, "b": 11.21, "c": 3.03}, "sites": [["Mg", "4e", 0.25, 0.25, 0], ["Au", "2c", 0.5, 0, 0.5], ["Au", "2d", 0, 0, 0.5], ["O", "4i", 0, 0.1175, 0], ["O", "4j", 0, 0.3126, 0.5]], "relaxed_in": "r²SCAN", "starting_structure": "a calculated one from the Materials Project"}, "values": {"net_doping_per_cm3": [1e+18, 1e+19, 1e+20, 1e+21], "seebeck_coefficient_microvolt_per_K": {"300 K": [-27, -26, -14, 23], "600 K": [1, 2, 9, 48], "900 K": [27, 28, 33, 65]}, "seebeck_coefficient_with_scattering_by_density_of_states_microvolt_per_K": {"300 K": [83, 82, 67, -1], "600 K": [49, 48, 42, -1], "900 K": [39, 39, 36, 11]}, "seebeck_coefficient_by_axis_microvolt_per_K": {"a": {"300 K": [25, 25, 27, 17], "600 K": [51, 51, 50, 38], "900 K": [72, 72, 72, 70]}, "b": {"300 K": [-119, -118, -107, -6], "600 K": [-110, -110, -103, -16], "900 K": [-105, -104, -102, -49]}, "c": {"300 K": [-21, -20, -8, 29], "600 K": [6, 7, 16, 58], "900 K": [34, 35, 40, 73]}}, "conductivity_over_relaxation_time_1e18_per_ohm_m_s": {"300 K": [20, 19, 19, 40], "600 K": [25, 25, 25, 41], "900 K": [31, 31, 31, 43]}, "conductivity_over_relaxation_time_by_axis_1e18_per_ohm_m_s": {"a": {"300 K": [15, 15, 16, 36], "600 K": [20, 20, 20, 35], "900 K": [24, 24, 25, 36]}, "b": {"300 K": [11, 10, 9.0, 6.5], "600 K": [11, 11, 10, 6.6], "900 K": [11, 11, 11, 7.3]}, "c": {"300 K": [33, 33, 32, 79], "600 K": [43, 43, 44, 80], "900 K": [58, 58, 59, 86]}}, "undoped_seebeck_coefficient_microvolt_per_K": {"300 K": -27, "600 K": 1, "900 K": 27}, "undoped_seebeck_coefficient_with_scattering_by_density_of_states_microvolt_per_K": {"300 K": 83, "600 K": 49, "900 K": 39}, "undoped_seebeck_coefficient_by_axis_microvolt_per_K": {"a": {"300 K": 25, "600 K": 51, "900 K": 72}, "b": {"300 K": -119, "600 K": -110, "900 K": -105}, "c": {"300 K": -21, "600 K": 6, "900 K": 34}}, "undoped_conductivity_over_relaxation_time_1e18_per_ohm_m_s": {"300 K": 20, "600 K": 25, "900 K": 31}, "undoped_conductivity_over_relaxation_time_by_axis_1e18_per_ohm_m_s": {"a": {"300 K": 15, "600 K": 20, "900 K": 24}, "b": {"300 K": 11, "600 K": 11, "900 K": 11}, "c": {"300 K": 33, "600 K": 43, "900 K": 58}}, "undoped_carriers_of_each_sign_per_cm3": {"300 K": 2.5e+20, "600 K": 3.8e+20, "900 K": 5.6e+20}, "fermi_level_below_the_valence_band_top_eV": {"300 K": [0.21, 0.21, 0.23, 0.46], "600 K": [0.27, 0.27, 0.28, 0.45], "900 K": [0.31, 0.32, 0.33, 0.45]}, "conductivity_mass_in_electron_masses": {"300 K": [0.47, 0.47, 0.48, 0.7], "600 K": [0.54, 0.54, 0.55, 0.7], "900 K": [0.62, 0.62, 0.63, 0.73]}, "seebeck_mass_in_electron_masses": {"300 K": [0.52, 0.52, 0.52, 0.78], "600 K": [0.59, 0.59, 0.6, 0.86], "900 K": [0.72, 0.72, 0.73, 0.94]}, "highest_power_factor_over_relaxation_time_1e10_W_per_m_K2_s": {"300 K": 2.2, "600 K": 9.4, "900 K": 19}, "doping_at_that_power_factor_per_cm3": {"300 K": 1e+21, "600 K": 1e+21, "900 K": 1e+21}, "seebeck_coefficient_at_that_power_factor_microvolt_per_K": {"300 K": 23, "600 K": 48, "900 K": 65}, "overlap_of_these_bands_eV": 0.2}, "ground_state": {"method": "r²SCAN", "program": "dft", "energy_above_hull_meV_per_atom": 66, "magnetic_order": "none"}, "notes_on_the_results": {"notes": ["The undoped crystal's own electrons and holes change the coefficient by 10 μV/K or more up to 10²⁰ per cm³ at 300 K, up to 10²⁰ at 600 K and up to 10²¹ at 900 K, and the second set's often at heavier doping and lower temperature too. Those values, of which some even have their sign reversed, hang on the overlap, and on giving electrons and holes the same relaxation time. r²SCAN can close a real gap. HSE06 gives these bands a gap of 0.37 eV.", "The bands have an overlap of 0.20 eV, against an overlap of 0.19 eV without spin–orbit coupling. A narrow gap or an overlap can change much with the method, and these results with it.", "Within 0.3 eV of their top, the valence bands have maxima at the zone-boundary point k = (0, 1, 0.5) (one valley). Here k is in the reciprocal axes of the conventional cell. Valleys with a barrier of under 15 meV between them count as one.", "If the real crystal has a gap, even HSE06 may leave it too narrow or closed, since the structure was relaxed without one, which can move the bonds that set it.", "The undoped values hang on the overlap, and the coefficient above all on the assumption that electrons and holes have the same relaxation time. At 300 K the two sets disagree even in its sign, so the bands alone don't settle it.", "The highest power factor is sought among the dopings of 10¹⁷ to 10²¹ per cm³ that give the coefficient the carriers' own sign, and leave the Fermi level within 0.5 eV of the overlap. At 300, 600 and 900 K it is still rising at one of those limits. At 300, 600 and 900 K its coefficient is under 100 μV/K in size, so the carriers' own conduction of heat would leave a poor thermoelectric.", "The remaining notes are on the crystal's structure and ground state.", "The ground state's bands, in r²SCAN, touch or overlap only slightly, and that functional can close a real gap."]}, "run_times": {"this_property": ["r²SCAN+SOC single point with band energies, 4 runs (8 atoms, 528 k-points): from 17 s (bands at 79 k-points) to 29 s (bands at 290 k-points) on 16 vCPUs (Intel Xeon), summing to 94 s.", "BoltzTraP2, band interpolation and Boltzmann transport (8 atoms, 2 bands, 746 irreducible k-points): 31 s on 4 vCPUs (Intel Xeon).", "BoltzTraP2, band interpolation and search for valleys (8 atoms, 2 bands, 746 irreducible k-points): 29 s on 4 vCPUs (Intel Xeon).", "Together these used 29 vCPU-minutes."]}}